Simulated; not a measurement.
{"formula": "K3YU2S6", "space_group": "C2/m", "property": "band gap", "method": {"name": "HSE06, without phonons or spin–orbit coupling", "program": "dft", "known_error": "We have no test on such magnets, and in our tests on four magnetic dioxides of actinides HSE06 missed the measured gap by 0.3 eV on average."}, "notes": ["The least direct gap is taken within one spin.", "HSE06's band edges were sought on its k-mesh, at points where the ground state's bands lie at or near their edges, and where its own levels pointed to a narrower gap. So a place that symmetry doesn't fix is usually taken from those bands, and is only rough.", "HSE06 with spin–orbit coupling isn't set up here for magnets.", "Spin–orbit coupling, which is left out, splits a partly filled f shell, and may change this gap markedly.", "Coordinates of k are in the reciprocal axes of the conventional cell.", "The remaining notes are on the crystal's structure and ground state.", "A partly filled 5f shell has several states in r²SCAN, and a calculation can end in one that is up to 0.1 eV per atom above the lowest, with another gap and another ranking of the magnetic orders.", "The ground state's moments on uranium are the spins alone, without the orbital moments that spin–orbit coupling brings. The real moments on uranium, and their order, may be quite different, or they may vanish.", "r²SCAN puts the filled 5f levels of uranium too high and the empty ones too low, which can close a gap, and then makes its magnetic order unreliable.", "r²SCAN+rVV10 can give a metal moments that are too large, or that the real one lacks, and can choose the wrong order."], "caution": "The crystal's structure or ground state is in some doubt; see the notes after the results.", "values": {"band_gap_eV": 0.7, "gap_type": "indirect, but nearly direct", "valence_top_at": "near k = (0.19, 1, 0.05)", "conduction_bottom_at": "zone-boundary point k = (0, 1, 0)", "least_direct_gap_eV": 0.72, "least_direct_gap_at": "zone-boundary point k = (0, 1, 0)", "band_gap_with_spin_orbit_eV": null}, "structure": {"cell": {"a": 7.106, "b": 12.315, "c": 7.649, "beta": 108.09}, "sites": [["K", "2a", 0, 0, 0], ["K", "4g", 0, 0.3331, 0], ["Y", "2d", 0, 0.5, 0.5], ["U", "4h", 0, 0.1671, 0.5], ["S", "4i", 0.2409, 0, 0.7071], ["S", "8j", 0.2329, 0.3363, 0.7077]], "relaxed_in": "r²SCAN+rVV10", "starting_structure": "a calculated one from the Alexandria database"}, "ground_state": {"method": "r²SCAN+rVV10", "program": "dft", "energy_above_hull_meV_per_atom": 7, "band_gap_eV": 0.0, "band_gap_with_spin_orbit_eV": 0.0, "magnetic_order": "ferromagnetic", "kind_of_order_is_decided_in_this_method": false}, "notes_on_the_results": {"notes": ["At their nearest, the two edges' k-points lie 0.19 Å⁻¹ apart.", "Both edges belong to the majority spin.", "The structure was relaxed as a metal's, since r²SCAN+rVV10 leaves it no gap.", "The remaining notes are on the crystal's structure and ground state.", "The magnetic order is undecided, since the lowest states are too close to rank with confidence.", "The ground state's bands, in r²SCAN+rVV10, touch or overlap only slightly, and that functional can close a real gap.", "Spin–orbit coupling takes the ground state's density of states at the Fermi level from 0.10 to 0.08 per eV per atom."]}, "run_times": {"this_property": ["HSE06 single point with band energies, 2 runs (12 atoms, 48 k-points, spin-polarised): 19 min (bands at 5 k-points) and 31 min (bands at 6 k-points) on 16 vCPUs.", "HSE06 single point with band energies (12 atoms, 48 k-points, bands at 6 k-points, spin-polarised): 5.8 min on 32 vCPUs (Intel Xeon).", "PBEsol+U single point, 2 runs (12 atoms, 8 k-points, spin-polarised): 19 to 75 s each on 4 vCPUs (Intel Xeon).", "PBEsol+U search for the lowest filling of the orbitals (12 atoms, 8 k-points, spin-polarised, light settings): 3.1 min on 4 vCPUs (Intel Xeon).", "Together these used 17 vCPU-hours."]}}